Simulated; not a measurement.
{"formula": "V6SnP", "space_group": "Pm-3", "property": "relaxed structure and formation energy", "method": {"name": "r²SCAN", "program": "dft", "known_error": "On alloys and other crystals with few anions or none in our tests, it missed measured formation enthalpies by 0.05 eV per atom and volumes by 1.5% on average. Its competing phases and elements may have used any of our builds. Put on one zero, their energies agreed within 0.13 meV per atom in nine of ten, but about one magnetic run in fifty ended in another state."}, "notes": ["A learned potential took the relaxation's first steps, and DFT finished it. No distortion of lower symmetry was looked for, except any that an order of spins or orbitals brings, so the crystal may be unstable against one.", "The values with spin–orbit coupling rest on a further run, with no atom moved. All the others leave it out.", "The hull is built from a list of measured and predicted phases of these elements, in the same method. Most of those were relaxed by a learned potential and then loosely by DFT, which in a few left the potential's cell as it was.", "In our tests the cohesive energies of 22 transition metals missed by 0.4 eV per atom on average, and a compound carries its elements' errors in proportion.", "The states at the Fermi level are averaged over about 0.1 eV.", "The formation energy is relative to bcc V, grey Sn and black P (measured enthalpies usually start from red P or else from white P, which lies higher).", "Our list of phases has no other structure of this formula, so none was compared.", "r²SCAN puts grey tin, the reference for Sn, about 0.1 eV per atom too far below white tin, the metal (against the real difference in Mehl et al., arXiv:2010.07168). So a metal's formation energy can be about 0.1 eV too high for each Sn atom, as our fit to measured intermetallics also finds, with a wide scatter. That changes its energy above the hull only where elemental Sn is a competing phase."], "values": {"formation_energy_eV_per_atom": -0.36, "energy_above_hull_meV_per_atom": 82, "cohesive_energy_eV_per_atom": 4.69, "band_gap_eV": 0.0, "states_at_fermi_level_per_eV_per_atom": 0.84, "unenhanced_sommerfeld_coefficient_mJ_per_K2_per_mol_of_atoms": 1.97, "density_g_per_cm3": 6.94, "volume_Å3_per_atom": 13.63, "magnetic_order": "none", "formation_energy_with_spin_orbit_eV_per_atom": -0.36, "band_gap_with_spin_orbit_eV": 0.0, "states_at_fermi_level_with_spin_orbit_per_eV_per_atom": 0.84, "dimensions_of_bonding": 3, "is_polar": false, "nearest_neighbours_Å": {"V–V": 2.24, "V–P": 2.64, "V–Sn": 2.7}, "neighbours": {"V": "10 V (1 at 2.24, 1 at 2.53 and 8 at 2.93 Å), 2 P at 2.64 Å and 2 Sn at 2.70 Å", "Sn": "12 V at 2.70 Å [icosahedron]", "P": "12 V at 2.64 Å [distorted PV₁₂ icosahedron]"}, "lowest_mixture_of_other_formulas": [{"formula": "V3P", "space_group": "P4_2/n", "share_of_atoms": 0.5, "formation_energy_eV_per_atom": -0.735, "structure_is_from": "the Materials Project"}, {"formula": "V3Sn", "space_group": "Pm-3n", "share_of_atoms": 0.5, "formation_energy_eV_per_atom": -0.147, "structure_is_from": "the Materials Project"}], "energy_above_that_mixture_meV_per_atom": 82}, "structure": {"cell": {"a": 4.777}, "sites": [["V", "6f", 0.2652, 0, 0.5], ["Sn", "1a", 0, 0, 0], ["P", "1b", 0.5, 0.5, 0.5]], "relaxed_in": "r²SCAN", "before_relaxation": {"source": "a guess, made by putting other elements into a known structure and scaling its cell", "space_group": "Pm-3", "cell": {"a": 4.771}, "sites": [["V", "6f", 0.2647, 0, 0.5], ["Sn", "1a", 0, 0, 0], ["P", "1b", 0.5, 0.5, 0.5]]}}, "notes_on_the_results": {"notes": ["No lower state came from starting with parallel or opposed spins."]}, "run_times": {"relaxation_and_ground_state": ["The learned potential PET-OMat, first guess at the structure, which DFT may not use (8 atoms): 7 s on 4 vCPUs (AMD EPYC).", "r²SCAN single point, 8 runs (8 atoms): from 5 s (432 k-points, light settings) to 27 s (432 k-points, spin-polarised, light settings) on 4 vCPUs (AMD EPYC), summing to 1.7 min.", "r²SCAN single point, 3 runs (16 atoms, spin-polarised, light settings): from 8 s (6×6×6 k-mesh) to 16 s (216 k-points) on 16 vCPUs (AMD EPYC), summing to 33 s.", "r²SCAN relaxation (8 atoms, 432 k-points, 5 steps): 11 s on 4 vCPUs (AMD EPYC).", "r²SCAN single point with band energies (8 atoms, 432 k-points, bands at 121 k-points): 14 s on 4 vCPUs (AMD EPYC).", "r²SCAN single point with density of states (8 atoms, 250 k-points, 2,000-point k-mesh for the density of states): 10 s on 4 vCPUs (AMD EPYC).", "r²SCAN+SOC single point with density of states (8 atoms, 250 k-points, 2,000-point k-mesh for the density of states): 15 s on 16 vCPUs (AMD EPYC).", "Together these used 22 vCPU-minutes."]}}